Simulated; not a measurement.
{"subject": "Segregation of N as an interstitial to the coincidence interface of NiAl(110) with O-terminated α-quartz SiO2(0001)", "series": ["Guests as interstitials at the coincidence interface of NiAl(110) with O-terminated α-quartz SiO2(0001), in which the guest changes", "N as an interstitial at the interfaces of NiAl (CsCl type), in which the other material or the faces that meet changes"], "method": "Plane-wave PAW r²SCAN, at a cutoff of 540 eV, with no spin–orbit coupling, zero-point energy or entropy. The periodic cell has 320 sites and one guest for every 1.74 nm² of the interface, 8.6 Å from its images. Its size is fixed, and its second interface, whose atoms are held, is 12.1 Å away across the NiAl. The learned potential PET-MAD proposed forms at the interface from 66 starts. r²SCAN relaxed 7 of those forms, mostly the likeliest to be lowest. The perfect crystal, in a cell of 128 sites, was searched likewise. Throughout, the perfect crystal included, the guest is an added atom. It may prefer another sort of site, which isn't compared here. A guest beside a vacancy wasn't tried, and a large one may lie lower there. Nor was it tried on the sites of the SiO2 or inside that, where it may lie lower. Relaxations ran to 0.015 eV/Å, looser than the program's default, on 2 k-points with a Gaussian smearing of 0.25 eV. Each energy is a single point on 14 k-points, at a smearing of 0.15 eV, with a search for lower electronic states, extrapolated to no smearing. In those the program solves a few k-points and interpolates to the rest, which isn't its default, and the search's trials take a coarser mesh. The other cells' meshes are about as dense. The other methods are such single points on r²SCAN's lowest structures, scaled to their own volume of NiAl: PBEsol (510 eV, lengths × 0.9993) and RPBE (510 eV, lengths × 1.0186). Neighbours are an element's atoms up to 1.25 times as far as its nearest. A segregation energy is a form's energy less that of the guest's lowest form in the perfect crystal, so a negative one means that the interface binds it. Whether the guest would dissolve or precipitate isn't tested.", "known_errors": "In our tests on 6 cases at interfaces, twice the area moved the lowest segregation energy by 0.04 eV on average (8% of the mean size, and at most 0.11 eV), and the change in the work of separation by 0.07 eV on average (8% of the mean size, and at most 0.18 eV). Harder searches on other potentials found a form over 0.05 eV lower, in the bulk or at the interface, in none of 20 random cases, and on the faces in 4 of 20. None of those tests had a compound wire or SiO2. An added guest in a conducting compound has many forms. ", "lab_check": "Too few measurements could be compared to pass or fail our segregation energies at interfaces. Against the only one, a loosely measured enthalpy at Al's interface with Al₂O₃, r²SCAN bound the guest too weakly, by 57% of the measured size.", "clean_interface": {"method": "r²SCAN", "surface_cells_of_wire_and_partner": [15, 8], "angle_between_their_shortest_lattice_vectors_deg": 30.0, "wire_strain_percent": 0, "partner_principal_strains_percent": [2.9, 0.8], "wire_thickness_A": 12.1, "partner_thickness_A": 10.9, "wire_atoms_in_a_full_layer": 30, "wire_atoms_added_at_the_interface": 4, "wires_outer_layers": [{"atoms": 5, "spacing_from_the_partners_first_layer_A": 0.46}, {"atoms": 29, "spacing_from_the_partners_first_layer_A": 2.39}], "pairs_across_the_interface": {"Al-O": {"shortest_A": 1.72, "within_2.24_A": {"pairs_per_nm2": 14.4, "mean_A": 1.88}}, "Al-Si": {"shortest_A": 2.82}, "Ni-O": {"shortest_A": 2.18, "within_2.28_A": {"pairs_per_nm2": 1.1, "mean_A": 2.21}}, "Ni-Si": {"shortest_A": 3.21}}, "work_of_separation_J_m2": 5.68, "parted_face": "The faces keep the interface's own arrangement or number of atoms, so they aren't both perfect.", "work_of_adhesion_against_a_perfect_face_J_m2": 5.0, "work_of_parting_one_layer_within_the_wire_J_m2": 3.37, "bonds_that_the_partners_bare_face_formed_A": {"O-O": [1.44, 1.61, 1.61, 1.61, 1.61, 1.62, 1.62]}, "partner": "Every layer of it has distorted, by 0.31 to 1.19 Å.", "found_by": "learned potentials' searches over translations and the number of the wire's formula units, with the lowest forms relaxed in r²SCAN. The orientation and termination were chosen, and the interface was kept sharp.", "antisites": "The clean interface already has Ni on sites of the crystal's Al (1.3 to 1.6 Å from the plane). Sites here are named by their atoms in the clean cell. So a guest or vacancy in such an atom's place is really on the other sublattice, and its binding includes that antisite's removal, while the other element in its place restores the crystal's order."}, "doubts": ["Some of these results are doubtful; see the notes after them."], "in_the_perfect_crystal": [{"form": "interstitial", "r²SCAN": {"nearest_site_of_the_clean_cell_A": 1.43, "guest_to_neighbours_A": {"Ni": [1.85, 1.85], "Al": [1.98, 1.98, 1.98, 1.98]}, "guest_Voronoi_volume_A3": 7.3, "largest_move_of_the_host_A": 0.42, "guest_Bader_charge_e": -2.29}}, {"form": "interstitial", "r²SCAN": {"nearest_site_of_the_clean_cell_A": 1.43, "guest_to_neighbours_A": {"Al": [1.79, 1.79], "Ni": [2.0, 2.0, 2.0, 2.0]}, "guest_Voronoi_volume_A3": 7.2, "largest_move_of_the_host_A": 0.35, "guest_Bader_charge_e": -1.92, "above_the_lowest_eV": 0.16}}], "at_the_interface": [{"form": "interstitial, 0.3 Å from the plane", "such_places_per_nm2": 0.57, "r²SCAN": {"nearest_site_of_the_clean_cell_A": 1.79, "guest_to_neighbours_A": {"Si": [1.7], "Ni": [1.83, 1.83], "Al": [2.1]}, "guest_Voronoi_volume_A3": 12.0, "largest_move_of_the_host_A": 1.04, "guest_Bader_charge_e": -1.86, "segregation_energy_eV": -2.63}}, {"form": "interstitial, 0.3 Å from the plane", "such_places_per_nm2": 0.57, "r²SCAN": {"nearest_site_of_the_clean_cell_A": 1.49, "guest_to_neighbours_A": {"Al": [1.82, 1.86, 1.88], "Ni": [1.89]}, "guest_Voronoi_volume_A3": 10.1, "largest_move_of_the_host_A": 0.9, "guest_Bader_charge_e": -2.2, "segregation_energy_eV": -2.52}}, {"form": "interstitial, 0.8 Å from the plane", "such_places_per_nm2": 0.57, "r²SCAN": {"nearest_site_of_the_clean_cell_A": 1.53, "guest_to_neighbours_A": {"Al": [1.78, 1.79], "Ni": [1.99, 2.0]}, "guest_Voronoi_volume_A3": 12.1, "largest_move_of_the_host_A": 0.29, "guest_Bader_charge_e": -1.96, "segregation_energy_eV": -2.26}}, {"form": "interstitial, 0.7 Å from the plane", "such_places_per_nm2": 0.57, "r²SCAN": {"nearest_site_of_the_clean_cell_A": 1.51, "guest_to_neighbours_A": {"Al": [1.84, 1.95, 2.0], "Ni": [1.92, 2.05]}, "guest_Voronoi_volume_A3": 9.1, "largest_move_of_the_host_A": 0.5, "guest_Bader_charge_e": -2.12, "segregation_energy_eV": -2.25}}, {"form": "interstitial, 0.9 Å from the plane", "such_places_per_nm2": 0.57, "r²SCAN": {"nearest_site_of_the_clean_cell_A": 1.46, "guest_to_neighbours_A": {"Ni": [1.85, 1.89], "Al": [1.9, 1.92, 2.29]}, "guest_Voronoi_volume_A3": 11.8, "largest_move_of_the_host_A": 0.44, "guest_Bader_charge_e": -1.98, "segregation_energy_eV": -2.11}}, {"form": "interstitial, 1.1 Å from the plane", "such_places_per_nm2": 0.57, "r²SCAN": {"nearest_site_of_the_clean_cell_A": 1.5, "guest_to_neighbours_A": {"Ni": [1.84, 1.87], "Al": [1.9, 1.94, 2.09]}, "guest_Voronoi_volume_A3": 10.4, "largest_move_of_the_host_A": 0.36, "guest_Bader_charge_e": -2.06, "segregation_energy_eV": -2.09}}], "lowest_form": {"segregation_energy_eV": {"r²SCAN": -2.63, "PBEsol": -2.57, "RPBE": -2.41}, "agreement": "The methods agree on the sign. In r²SCAN, PBEsol and RPBE the interface binds the guest. They span 0.22 eV, or 8% of the largest."}, "cohesion": {"method": "The cell is parted between its two materials by 13 Å of vacuum, with a dipole correction, and relaxed. The change in the work of separation is the guest's energy on the faces less that in its lowest form at the interface (Rice and Wang's measure), so a positive one strengthens it and a negative one embrittles it. This is ideal brittle parting, with no plasticity, and it matters only as far as the guest gathers there. r²SCAN relaxed 8 of the potential's forms on the faces. The two materials stay joined at the cell's second interface.", "lab_check": "This sort missed its lab check, of the sign of a guest's effect on adhesion. With the guest in the lowest form that counted on either face, r²SCAN (in some cases r²SCAN+rVV10) had the right sign in 12 of 13 cases where it lowers a measured adhesion, and in 6 of 11 where it raises one (3 of 11 before we found values on oxides' faces unsound, and stopped counting them). With the guest kept on the wire's face those were 9 of 13 and 9 of 11. Most of the measurements are loose, and a bare face can be far more reactive than a real one.", "doubts": ["The bare oxygen-rich face is far more reactive than a real one, and the lowest way of pairing its oxygens wasn't searched for.", "Some of these results are doubtful; see the notes after them."], "with_the_guest_on_the_face_of_the_wire": {"form": "added, 0.7 Å beyond the outermost plane of the face of NiAl", "r²SCAN": {"guest_to_neighbours_A": {"Al": [1.84, 1.85, 1.87]}, "largest_move_of_the_host_A": 1.27, "guest_Bader_charge_e": -2.37, "change_in_work_function_eV": -0.03, "segregation_energy_eV": -2.99}}, "with_the_guest_on_the_face_of_the_other_material": "No value is given. That parting may be the easier one.", "notes_on_the_results": {"doubts": ["In r²SCAN, PBEsol and RPBE, on the faces, the cell without the guest is magnetic, and the guest can change its moments.", "The clean NiAl parts more easily within itself, so this isn't where the joint would break, and its own atoms may also gain by staying on the other face.", "So its faces are metastable, and the value of a guest that disturbs them is unsure by up to about 1.0 eV."]}}, "structure": {"about": "The lowest form at the interface, relaxed in r²SCAN, in Å, from the guest outwards. The interface is normal to z.", "cell": [[8.591, 0.0, 0.0], [0.0, 20.248, 0.0], [-0.206, -1.118, 22.998]], "atoms": "N 0.00 0.00 0.00; Si 0.60 0.58 1.48; Ni 0.34 -1.38 -1.15; Ni -1.09 0.76 -1.26; Al 1.82 0.66 -0.81; O 2.17 0.80 1.05; O 0.22 2.21 1.56; O 0.21 -0.18 2.84; Al -1.15 2.59 0.44; Ni 0.56 2.76 -1.32; Ni 0.49 0.70 -3.17; Al -1.13 -1.23 -2.97; O -2.29 -0.81 2.39; Al 1.99 2.79 1.13; Al -1.09 -3.39 -0.59; O -2.47 2.21 1.52; Ni 3.28 -1.45 -1.09; Al 1.82 -1.36 -3.01; O -2.57 -2.76 0.44; Si -1.20 -0.56 3.57; Al 1.78 -3.35 -0.85; O 0.49 -3.83 0.51; Si -3.30 -1.62 1.43; Al -3.80 0.69 -0.88; Ni -2.67 2.68 -1.42; O -4.00 -0.60 0.37; Ni -2.62 0.73 -3.16; Al -1.05 2.68 -3.11; Ni 0.29 -3.30 -2.83; Ni 3.17 2.71 -1.24; Ni 3.25 0.61 -2.92; O 1.74 -3.11 2.72; Al 1.85 2.70 -3.24; O 2.60 2.80 2.71; Ni -1.16 4.61 -1.03; O -1.02 -1.94 4.37; O -1.61 0.63 4.58; Si 0.97 -4.36 2.02; Al -3.88 -1.35 -3.00; Ni -2.46 -3.37 -2.91; O 1.76 4.66 1.08; Al 1.75 4.78 -0.79; Si -3.09 3.52 2.21; Ni 0.36 -1.30 -5.03; Al -3.86 -3.49 -0.84; Al -1.07 0.71 -5.12; O -1.72 4.52 2.47; O 4.26 -2.48 2.37; O -0.40 -4.70 2.79; Al 1.84 0.69 -5.14; Si 3.15 -2.87 3.49; Ni 3.29 -3.35 -2.92; Ni 0.40 4.72 -3.00; Ni 0.36 -5.51 -1.07; O 3.41 0.96 4.40; O -0.88 3.18 4.60; O 3.02 -1.65 4.54; Ni -2.48 -1.32 -5.04; Si 3.44 2.52 4.00; Al -4.03 2.72 -3.25; Ni 0.38 2.71 -5.19; Si -1.34 1.93 5.52; Al -1.05 -3.32 -4.94; O -3.66 3.13 3.67; O -3.94 4.43 1.21; Al -3.82 4.67 -0.57; Ni -2.43 -5.45 -1.16; Si -0.87 4.61 3.90; Ni 3.25 -1.35 -5.04; Ni -2.56 4.71 -3.09; O 0.61 5.09 3.48; Al 1.79 -3.34 -4.94; Al -1.56 5.94 1.03; Al -1.03 -5.38 -2.99; Si 3.14 -0.28 5.39; O 1.91 -5.64 1.95; Si 1.24 5.80 2.15; Ni -2.50 2.74 -5.16; Ni 3.20 -5.39 -1.13; Al 1.78 -5.38 -2.98; Si -1.42 -2.99 5.53; Ni 3.24 4.77 -2.92; O 1.76 -0.14 6.23; Al -3.96 0.69 -5.15; O 0.07 6.58 1.35; O -0.09 1.69 6.52; Ni 3.21 2.73 -5.30; Si -1.44 -5.45 3.75; O -1.82 -4.42 4.92; O 2.87 3.38 5.25; Ni 0.30 6.81 -0.93; O 3.47 -4.24 4.31; Al -1.05 4.74 -5.05; O -2.77 -5.82 2.90; Al -3.89 -3.35 -4.96; Al 1.80 4.75 -5.04; O -0.15 -3.11 6.50; Ni 0.36 0.70 -7.18; O -2.71 2.27 6.33; Ni -2.51 6.73 -1.14; Al -3.91 -5.40 -2.99; Ni 0.37 -5.35 -4.97; O -2.72 -2.49 6.32; Al -1.06 -1.31 -7.14; Al -1.03 6.69 -2.97; Al 1.79 -1.30 -7.08; Si 1.05 0.86 7.31; Al 2.41 -7.02 1.05; Al 1.78 6.75 -2.89; Al -1.03 -7.43 -0.95; O -4.17 -0.32 6.39; Ni 3.35 6.77 -1.10; O -1.61 5.71 4.82; Ni -2.47 0.72 -7.20; O -2.55 6.96 2.02; Ni 0.33 -3.31 -6.96; O 2.36 6.84 2.68; Ni -2.46 -5.38 -4.96; Ni 1.83 -7.46 -1.11; Al -1.06 2.73 -7.21; Al 1.76 2.72 -7.25; Ni 3.25 0.70 -7.22; Ni 3.24 -5.35 -4.95; Ni 0.35 -7.40 -3.04; Al -3.95 4.77 -5.08; Si -3.26 -1.31 7.27; Ni -2.43 -3.35 -6.96; O -0.81 -6.80 4.40; O 1.85 -4.83 6.34; Si 3.04 -5.38 5.39; Al -3.88 -1.31 -7.10; Si 3.30 4.83 5.80; O -2.00 -0.63 8.00; Si -3.30 -7.25 2.38; O 4.23 -7.11 1.13; Ni 3.27 -3.34 -6.94; Si 0.96 -3.92 7.34; Al -3.92 6.76 -3.04; Ni -2.49 -7.42 -3.02; O 3.73 5.90 4.66; Ni 0.39 6.76 -4.97; O 2.28 1.70 7.94; Al -3.97 -7.41 -0.74; Ni 0.36 4.76 -7.09; O 2.47 -6.74 4.65; O 0.33 0.20 8.60; Ni 3.28 -7.39 -3.05; Al -3.90 2.72 -7.22; O -2.10 -8.17 1.94; O 1.88 -2.78 8.05; O 2.01 5.40 6.57; Si -3.20 3.38 7.41; Ni -2.47 6.79 -5.00; Ni -2.48 4.75 -7.08; Al -1.02 -5.37 -7.01; Si 3.23 7.27 3.98; Al -1.12 8.77 -1.08; Al 1.78 -5.36 -6.95; Al 1.90 8.76 -0.55; Ni 3.18 6.78 -4.96; Al -1.06 -7.41 -5.04; O 2.10 -8.45 2.52; O -4.00 4.61 6.74; O -1.83 3.96 7.99; Al 1.80 -7.38 -5.01; Ni 3.19 4.75 -7.09; Si -1.41 6.99 5.78; Si -3.07 8.39 2.36; Ni 0.46 8.78 -2.88; Al -1.03 0.71 -9.20; Si -1.04 -0.34 9.27; Ni 0.34 -1.31 -9.26; Al 1.83 0.69 -9.21; O -4.25 -5.78 6.26; Si 2.95 -8.14 3.98; O -0.02 -9.47 1.12; Ni 0.30 -9.48 -1.03; O -0.33 6.63 6.91; O -4.20 -1.89 8.42; Al -3.88 -5.37 -6.98; Ni -2.53 8.77 -3.02; O -0.86 8.24 4.91; Al 1.78 -3.34 -8.86; Al -3.84 8.83 -0.67; O -4.11 -7.98 3.57; O 2.14 9.38 1.14; Si -1.03 -7.91 5.55; Si 0.95 5.98 7.61; Ni 3.26 -1.34 -9.08; Ni -2.39 -1.32 -9.35; O 0.24 -4.83 8.46; Al -3.89 -7.40 -5.02; Al -1.04 -3.34 -9.11; Ni -2.43 -9.39 -1.21; Ni 3.22 8.80 -2.87; Ni 0.29 2.76 -9.40; Al -1.05 6.78 -7.05; Al -1.83 -9.66 1.12; O 0.51 4.82 8.63; Si 3.22 -2.85 8.94; O 2.44 8.16 5.09; O -4.17 8.28 3.53; Al 1.78 6.78 -7.06; O -2.27 -5.44 8.03; O -4.12 2.83 8.62; Si 3.19 2.04 9.23; Al -1.00 -9.45 -3.06; Al 1.78 -9.39 -2.94; O -1.82 9.43 2.79; O -3.45 9.34 1.09; Ni -2.43 2.74 -9.34; Al -3.92 0.70 -9.23; Ni 3.28 -9.44 -1.15; Si 1.25 -9.87 2.01; Al -1.01 8.78 -4.98; Ni 3.24 2.72 -9.27; O -2.32 -7.55 6.43; O -2.82 7.41 6.45; Ni 0.35 -7.42 -7.07; Al 1.80 8.81 -4.95; Si -3.23 -6.50 7.27; Si -0.94 4.38 9.24; Al -3.82 -3.37 -8.93; O 0.31 -7.99 6.46; O -0.53 -1.56 10.21; Al -1.09 4.81 -9.11; O 0.69 9.79 3.42; Si -0.78 9.59 4.06; Al 1.77 4.77 -9.12; O -1.86 0.64 10.27; Al -3.95 6.77 -7.02; Ni -2.48 -7.41 -7.09; Ni 0.39 -5.39 -9.11; O 3.71 -4.36 8.96; Si -1.16 -5.20 9.21; Al -3.93 -9.44 -3.04; O -1.25 -9.39 4.92; Ni 0.40 -9.41 -5.04; Ni 3.30 -7.38 -7.00; Ni -2.37 -5.34 -8.98; O -0.68 3.13 10.26; Ni 3.19 -5.33 -8.86; Al -3.96 8.80 -5.00; O 3.85 0.87 10.17; O 2.23 2.78 10.33; Al -3.96 4.76 -9.04; Ni -2.47 -9.46 -5.02; O 2.86 -9.41 4.95; O -1.66 -3.99 10.18; O 2.96 -2.23 10.47; Ni 3.21 -9.40 -4.99; Ni 0.49 0.72 -11.09; O 1.65 7.20 8.41; Ni 0.41 8.81 -7.06; Ni -2.46 0.58 -11.09; Ni 0.64 -3.45 -10.84; Al 1.90 -1.45 -11.17; Ni 0.34 6.84 -9.16; Ni -2.49 8.80 -7.00; Si 2.72 9.53 5.90; O -1.61 5.61 10.02; Ni -2.52 6.80 -9.09; Ni 3.26 -3.42 -10.64; Al -1.28 1.87 11.44; Ni 3.20 0.82 -11.19; Ni 3.19 8.80 -6.99; Al 1.87 -7.36 -8.91; Al -1.08 -7.40 -9.09; Al -1.21 -2.73 11.39; Ni 3.22 6.75 -9.10; Al 1.78 2.85 -11.30; Si -3.49 8.36 7.56; Si 0.87 -9.08 7.51; Al -1.06 -9.42 -7.07; O -4.04 -7.35 8.38; Ni -2.71 -3.45 -11.03; Al 1.82 -9.42 -7.03; Al -3.99 -1.37 -11.18; O 2.16 -8.50 8.26; O -1.00 -6.52 10.12; Ni 0.32 5.02 -10.98; Al -3.88 2.75 -11.28; O -4.32 7.52 8.65; Ni -2.67 4.87 -10.94; Al 3.86 -5.32 10.36; O 4.06 9.39 6.82; Al -3.89 -7.32 -9.12; O 2.67 -6.67 10.03; Si 2.85 7.43 9.43; Al -3.92 -9.42 -7.00; Ni 3.27 4.83 -10.97; Al -1.11 -5.50 -11.15; O 2.92 6.17 10.49; O 1.38 -10.44 6.78; O -2.25 9.09 8.33; Si 3.31 -7.95 9.23; Al -1.09 8.85 -8.97; Al 2.04 -5.47 -11.23; Ni -3.92 -5.50 -10.74; O -0.34 -9.40 8.53; Al 1.87 8.85 -9.13; Ni 0.58 -7.41 -10.79; Ni 0.47 -9.40 -9.11; Al -3.97 8.78 -8.92; Al 1.83 6.93 -11.16; Al -1.24 6.98 -11.25; Ni -2.59 -9.38 -9.11; Ni 3.27 -9.35 -8.99; Ni 3.07 -7.65 -10.87; O 2.51 8.78 10.25; O -0.22 9.05 10.40; Al -4.05 6.99 -11.20; Ni 0.22 8.80 -10.89; Si -1.26 -10.41 9.36; O 3.83 -9.04 10.28; Ni -2.58 8.98 -10.80; Al -1.01 -9.32 -10.99; O -2.20 -9.75 10.54; Ni 3.63 9.47 -10.91; Al 1.40 -10.60 11.37; Al -3.80 -10.05 11.42"}, "notes_on_the_results": {"doubts": ["A form that counts at the interface moves three or more of the host's atoms by over 0.6 Å in this narrow cell, so its energy may depend on the coverage. "]}, "run_times": ["relaxations with the learned potential PET-MAD, which propose the guest's sites, 3 runs (128 to 320 atoms): 113 to 2,753 s each on 16 vCPUs (AMD EPYC, Intel Xeon).", "r²SCAN relaxation, 4 runs (128 to 129 atoms): 140 to 358 s each on 8 vCPUs (AMD EPYC).", "r²SCAN single point, with a search for lower electronic states, in the DFT code (128 atoms): 41 s on one H100.", "r²SCAN single point, with a search for lower electronic states, in the DFT code, 12 runs (129 to 321 atoms): 33 to 514 s each on one H200.", "PBEsol stresses of the perfect crystal, for its lattice, in the DFT code (2 atoms): 5 s on 16 vCPUs (AMD EPYC).", "PBEsol single point, with a search for lower electronic states, in the DFT code, 7 runs (128 to 321 atoms): 19 to 134 s each on one H200.", "RPBE stresses of the perfect crystal, for its lattice, in the DFT code (2 atoms): 7 s on 16 vCPUs (AMD EPYC).", "RPBE single point, with a search for lower electronic states, in the DFT code, 6 runs (129 to 321 atoms): 26 to 150 s each on one H200.", "RPBE single point, with a search for lower electronic states, in the DFT code (128 atoms): 23 s on one H100.", "r²SCAN relaxation, 25 runs (320 to 321 atoms): 17 to 394 s each on one H200."]}